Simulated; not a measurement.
{"formula": "Au2In3Ga9", "space_group": "Immm", "property": "relaxed structure and formation energy", "method": {"name": "r²SCAN", "program": "dft", "known_error": "On alloys and other crystals with few anions or none in our tests, it missed measured formation enthalpies by 0.05 eV per atom and volumes by 1.5% on average. Its competing phases and elements may have used any of our builds. Put on one zero, their energies agreed within 0.13 meV per atom in nine of ten, but about one magnetic run in fifty ended in another state."}, "notes": ["A learned potential took the relaxation's first steps, and DFT finished it. No distortion of lower symmetry was looked for, except any that an order of spins or orbitals brings, so the crystal may be unstable against one.", "The values with spin–orbit coupling rest on a further run, with no atom moved. All the others leave it out.", "The hull is built from a list of measured and predicted phases of these elements, in the same method. Most of those were relaxed by a learned potential and then loosely by DFT, which in a few left the potential's cell as it was.", "In our tests the cohesive energies of 22 transition metals missed by 0.4 eV per atom on average, and a compound carries its elements' errors in proportion.", "The states at the Fermi level are averaged over about 0.1 eV.", "A label such as In1 counts that element's sites, in the structure's order.", "The formation energy is relative to fcc Au, tetragonal In and α-Ga.", "Our list of phases has no other structure of this formula, so none was compared."], "values": {"formation_energy_eV_per_atom": -0.005, "energy_above_hull_meV_per_atom": 120, "cohesive_energy_eV_per_atom": 2.83, "band_gap_eV": 0.0, "states_at_fermi_level_per_eV_per_atom": 0.34, "unenhanced_sommerfeld_coefficient_mJ_per_K2_per_mol_of_atoms": 0.81, "density_g_per_cm3": 8.14, "volume_Å3_per_atom": 19.9, "magnetic_order": "none", "formation_energy_with_spin_orbit_eV_per_atom": -0.008, "band_gap_with_spin_orbit_eV": 0.0, "states_at_fermi_level_with_spin_orbit_per_eV_per_atom": 0.35, "dimensions_of_bonding": 3, "is_polar": false, "nearest_neighbours_Å": {"Ga–Ga": 2.59, "Au–Ga": 2.65, "In–Ga": 3.01}, "neighbours": {"Au": "8 Ga (2 at 2.65, 4 at 2.68 and 2 at 3.23 Å) and 4 In (2 at 3.21 and 2 at 3.66 Å)", "In1": "12 Ga (8 at 3.24 and 4 at 3.43 Å) and 4 Au at 3.66 Å", "In2": "10 Ga (2 at 3.01, 4 at 3.13 and 4 at 3.22 Å) and 2 Au at 3.21 Å", "Ga1": "4 Ga at 2.85 Å, 4 In at 3.01 Å and 4 Au at 3.23 Å [distorted cuboctahedron]", "Ga2": "4 Ga (2 at 2.59 and 2 at 2.80 Å), 1 Au at 2.65 Å and 4 In (2 at 3.13 and 2 at 3.24 Å)", "Ga3": "4 Ga (1 at 2.59, 2 at 2.80 and 1 at 2.85 Å), 2 Au at 2.68 Å and 3 In (2 at 3.22 and 1 at 3.43 Å) [1 more Ga at 3.22 Å]"}, "shortest_distances_of_other_pairs_Å": {"In–In": 3.93}, "lowest_mixture_of_other_formulas": [{"formula": "Ga", "share_of_atoms": 0.571}, {"formula": "AuIn2", "space_group": "Fm-3m", "share_of_atoms": 0.321, "formation_energy_eV_per_atom": -0.312, "structure_is_from": "the Materials Project"}, {"formula": "AuGa2", "space_group": "Fm-3m", "share_of_atoms": 0.107, "formation_energy_eV_per_atom": -0.225, "structure_is_from": "the Materials Project"}], "energy_above_that_mixture_meV_per_atom": 120}, "structure": {"cell": {"a": 4.293, "b": 10.757, "c": 12.068}, "sites": [["Au", "4g", 0, 0.2752, 0], ["In", "2b", 0, 0.5, 0.5], ["In", "4j", 0.5, 0, 0.3254], ["Ga", "2c", 0.5, 0.5, 0], ["Ga", "8l", 0, 0.1203, 0.1706], ["Ga", "8l", 0, 0.2182, 0.3666]], "relaxed_in": "r²SCAN", "before_relaxation": {"source": "a calculated one from the Alexandria database", "space_group": "Immm", "cell": {"a": 4.333, "b": 10.875, "c": 12.314}, "sites": [["Au", "4g", 0, 0.2844, 0], ["In", "2b", 0, 0.5, 0.5], ["In", "4j", 0.5, 0, 0.3224], ["Ga", "2c", 0.5, 0.5, 0], ["Ga", "8l", 0, 0.1211, 0.1663], ["Ga", "8l", 0, 0.2201, 0.3637]]}}, "notes_on_the_results": {"notes": ["No moments survive from a start with parallel spins."]}, "run_times": {"relaxation_and_ground_state": ["The learned potential PET-MAD, first guess at the structure, which DFT may not use (14 atoms): 14 s on 4 vCPUs (AMD EPYC).", "r²SCAN single point, 2 runs (14 atoms): 9 s (135 k-points, light settings) and 22 s (40 k-points, spin-polarised) on 4 vCPUs (Intel Xeon).", "r²SCAN single point (14 atoms, 135 k-points, spin-polarised, light settings): 13 s on 16 vCPUs (Intel Xeon).", "r²SCAN relaxation, 2 runs (14 atoms): 27 s (160 k-points, 10 steps) and 32 s (324 k-points, 5 steps) on 16 vCPUs (Intel Xeon).", "r²SCAN single point with band energies (14 atoms, 160 k-points, bands at 135 k-points): 20 s on 16 vCPUs (Intel Xeon).", "r²SCAN single point with density of states (14 atoms, 81 k-points, 648-point k-mesh for the density of states): 15 s on 16 vCPUs (Intel Xeon).", "r²SCAN+SOC single point with density of states (14 atoms, 81 k-points, 648-point k-mesh for the density of states): 39 s on 16 vCPUs (Intel Xeon).", "Together these used 42 vCPU-minutes."]}}